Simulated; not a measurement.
{"formula": "Pd3Pb", "space_group": "Pm-3m", "property": "relaxed structure and ground state", "method": {"name": "PBEsol", "program": "VASP 6.6.1", "in_general": "The crystal is relaxed with density functional theory in VASP, a plane-wave PAW code, using PBEsol, a GGA functional, with spin. DFT starts from a learned potential's guess (PET-MAD or PET-OMat) where that lies near the starting structure, and from the starting structure too where the guess goes far. A few collinear magnetic orders are tried wherever a moment survives, and the relaxation keeps the starting symmetry unless such an order lowers it. All this is at 0 K, for perfectly ordered crystals, without zero-point energy, spin–orbit coupling, a Hubbard U or long-range dispersion forces. VASP gives the energies, forces and stresses, and our own optimiser moves the atoms and the cell, with the stress corrected for the finite cutoff."}, "structure": {"cell": {"a": 4.038}, "sites": [["Pd", "3c", 0, 0.5, 0.5], ["Pb", "1a", 0, 0, 0]], "relaxed_in": "PBEsol", "starting_structure": "a measured one from the Crystallography Open Database", "before_relaxation": {"space_group": "Pm-3m", "cell": {"a": 4.014}, "sites": [["Pd", "3c", 0, 0.5, 0.5], ["Pb", "1a", 0, 0, 0]]}}, "values": {"volume_Å3_per_atom": 16.46, "density_g_per_cm3": 13.28, "formation_energy_eV_per_atom": -0.301, "band_gap_eV": 0.0, "magnetic_order": "none"}, "measured": ["Measured at an unlisted temperature: a = 4.014 Å (Zeitschrift für Metallkunde 37, 137, 1946; COD 1538795). Cells that old were often given in kX units, and so may be 0.2% too short. The relaxed volume is 1.8% larger."], "notes_on_the_results": {"notes": ["Relaxed Pd₃Pb: space group Pm-3m, 4 atoms in the primitive cell, 16.46 Å³ per atom, 13.28 g/cm³", "Neighbours: Pd has 8 Pd at 2.86 Å and 4 Pb at 2.86 Å [cuboctahedron]. Pb has 12 Pd at 2.86 Å [cuboctahedron].", "Formation energy: −0.301 eV per atom, from fcc Pd (space group Fm-3m, ferromagnetic in PBEsol, unlike the real metal) and fcc Pb (space group Fm-3m).", "Magnetism: no moments. No lower state came from starting with parallel spins.", "Band gap (PBEsol): none, as the valence and conduction bands overlap, by at least 0.41 eV. The density of states at the Fermi level, averaged over about 0.1 eV, is 0.20 per eV per atom."]}, "run_times": {"this_calculation": ["VASP, PBEsol single point, 3 runs (4 atoms, light settings): from 10 s (500 k-points) to 24 s (500 k-points, spin-polarised) on 16 vCPUs, summing to 52 s.", "The learned potential PET-OMat, finite-difference Hessian to precondition DFT's relaxation, 2 runs (4 atoms): 7 to 9 s each on 4 vCPUs (AMD EPYC).", "VASP, PBEsol relaxation, 2 runs (4 atoms, 3 steps): 38 s (250 k-points) and 62 s (13×13×13 k-mesh) on 16 vCPUs.", "VASP, PBEsol single point with band energies (4 atoms, 686 k-points, bands at 320 k-points): 40 s on 16 vCPUs (Intel Xeon).", "Together these used 52 vCPU-minutes."]}}